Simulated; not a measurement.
{"formula": "Hg2(AsO4)F", "space_group": "C2/c", "property": "point defect", "of": {"defect": "interstitial H"}, "method": {"name": "r²SCAN supercell at one k-point, searched from several starting structures in PBEsol, relaxed in VASP, given its energies by single points in our DFT code, corrected for its size, and set against HSE06's band edges", "program": "VASP 6.6.1 for the supercells' structures, with our DFT code for their energies, our DFT code for the band edges and the permittivity, and pydefect 0.10.1 for the correction", "known_error": "Hydrogen's levels were 0.07 eV from measured ones on average in eight semiconductors; formation energies were 0.5 eV off for Schottky and Frenkel pairs, nearly all in halides, and a like calculation of neutral oxygen vacancies was 0.8 eV off. All those tests but the oxygen vacancies' had VASP's energies for the supercells, and not our DFT code's. The cells weren't relaxed again in our DFT code, which would usually change the energies only slightly."}, "notes": ["Charges from +1 to −1 were calculated, in a supercell of 96 atoms whose images lie 11.8 Å apart. There, at one mean-value k-point, away from Γ, VASP relaxed twelve defect structures with PBEsol, and then, with r²SCAN, the best at each charge that the defect held. A relaxation stops, often at its first step in the second functional, once it is predicted to gain under 4 meV more in the first or 8 meV in the second, and that gain is counted. One that runs out of steps may have up to 50 meV left. The size correction (after Kumagai and Oba) uses a static permittivity of 10.7 to 15.9 by axis.", "Only its likeliest places were calculated, so a lower one may have been missed. Only the nearest neighbours are listed, so longer bonds may be left out.", "The remaining notes are on the crystal's structure and ground state.", "The gap in r²SCAN is typically 20 to 30% too narrow, by our tests."], "caution": "Some of these results are doubtful; see the notes after them.", "structure": {"cell": {"a": 14.915, "b": 6.748, "c": 11.815, "beta": 124.04}, "sites": [["Hg", "8f", 0.0527, 0.2473, 0.4868], ["Hg", "8f", 0.1518, 0.3871, 0.8414], ["As", "8f", 0.1777, 0.1076, 0.3053], ["O", "8f", 0.0852, 0.0593, 0.1381], ["O", "8f", 0.1358, 0.2995, 0.3575], ["O", "8f", 0.1878, 0.0847, 0.904], ["O", "8f", 0.2034, 0.3414, 0.6752], ["F", "8f", 0.0124, 0.4147, 0.8913]], "relaxed_in": "r²SCAN", "starting_structure": "a guess, made by putting other elements into another crystal's structure, and relaxing or resizing it with learned potentials"}, "values": {"host_band_gap_eV": 2.21, "stable_charges": [1, 0], "transition_levels": [{"charges": "+1/0", "above_valence_band_eV": 2.18, "below_conduction_band_eV": 0.03, "kind": "shallow donor"}], "formation_energy_with_fermi_level_at_valence_band_top_eV": {"+1": -1.2, "0": 0.98}, "formation_energy_with_fermi_level_in_mid_gap_eV": -0.09, "growth_for_these_energies": {"chemical_potentials_from_elements_at_0_K_eV": {"H": -1.27}, "in_equilibrium_with": ["solid Hg₃(AsO₄)₂ from the Materials Project", "solid HgF from the Materials Project", "solid H₂O from the Materials Project", "solid HgAs₂O₆ from the Materials Project"]}}, "ground_state": {"method": "r²SCAN", "program": "our DFT code", "energy_above_hull_meV_per_atom": 0, "magnetic_order": "none"}, "notes_on_the_results": {"notes": ["Aligned by the mean electrostatic potential, HSE06's valence-band top lies 0.70 eV below r²SCAN's, and its conduction-band bottom 0.39 eV above r²SCAN's, whose gap is 1.11 eV with the supercell's settings. These values leave out spin–orbit coupling, which narrows the ground state's gap by 0.05 eV. Unless it is said below, a deep level stays put while those edges move, so its depth changes by that edge's shift.", "The formation energies and levels are from single points in our DFT code with r²SCAN, at the same k-point, on the structures that VASP relaxed: the perfect cell's and the defect's at charges of +1 and −1. The elements' energies are our DFT code's too, as the chemical potentials are. The structures, the spins, the orbitals that decide which states count and the band masses are VASP's. So are r²SCAN's own gap and band edges above.", "The level (+1/0) is shallow: no deeper state of its electron was found by a search that began in PBEsol, and a hydrogen-like model with a calculated band mass of 0.33 free-electron masses binds it by roughly 0.03 eV.", "At a charge of +1, it has 1 F at 1.11 Å and 1 O at 1.23 Å, and one F atom has moved 1.0 Å towards it.", "By these energies the crystal can't form from F₂ and O₂ at 1000 K and 1 bar (−1.09 eV for F and −1.10 eV for O), so the growth that needs the least of those gases is taken, whether or not it is the best. From H₂ gas at 1000 K and 1 bar, whatever else that would form, H⁺ costs −1.76 eV with the Fermi level at the valence-band top.", "With the Fermi level at the valence-band top, the formation energy is 4.82 eV at a charge of −1. By these runs that charge is never stable, and in a larger cell the defect may not keep it.", "Steam and hydrogen's other gaseous compounds are counted only as solids at 0 K, so in a crystal that hydrogen reduces easily the true formation energy is higher. With the Fermi level less than 1.20 eV above the valence-band top its energy is below zero, so it would form until it had pushed the Fermi level back."]}, "run_times": {"this_property": ["Our DFT code, r²SCAN single point (32 atoms, 24 k-points): 27 s on 4 vCPUs (Intel Xeon).", "Our DFT code, r²SCAN single point (32 atoms, 72 k-points): 18 s on 16 vCPUs (Intel Xeon).", "Our DFT code, HSE06 single point with band energies (32 atoms, 45 k-points, bands at 1 k-point): 8.7 min on 32 vCPUs (Intel Xeon).", "Our DFT code, r²SCAN single point with band energies (32 atoms, 45 k-points, bands at 4 k-points): 13 s on 16 vCPUs (AMD EPYC).", "Our DFT code, r²SCAN DFPT Γ-point phonons, permittivity and Born charges with their ground state (32 atoms, 60 k-points, further k-points of its own for the field's response): 14 min on 16 vCPUs (Intel Xeon).", "pydefect, finite-size charge corrections, 12 runs: 2 to 3 s each on 4 vCPUs, summing to 26 s.", "Our DFT code, r²SCAN single point, 3 runs (1 k-point): from 22 s (96 atoms) to 1.9 min (97 atoms, charged cell) on 4 vCPUs, summing to 3.5 min.", "Its runs, timed or not, include those on the perfect crystal, and any on an element, but not those behind its hull of competing phases."]}}